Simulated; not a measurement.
{"formula": "NdZn2", "space_group": "Imma", "property": "plasma frequency and Fermi velocity", "method": {"name": "r²SCAN", "program": "Our DFT code and BoltzTraP2 26.3.1", "known_error": "In our tests on 28 metals, its plasma frequencies missed the measured ones by 13% in the median and were mostly too high, most of all in the magnets Fe and FeSn, at 1.7 and 2.6 times the measured."}, "notes": ["BoltzTraP2 interpolated the bands from 1879 irreducible k-points. The sums over the Fermi surface are at 300 K, without spin–orbit coupling. The plasma frequency is Drude's, unscreened. All electrons are taken to have one mean free path λ, which isn't calculated. Correlations that make electrons heavier are left out.", "The remaining notes are on the crystal's structure and ground state.", "Nd is calculated as trivalent, with its 4f electrons held in the core, so their moment and levels are left out. Its PAW file is pslibrary's, regenerated with an added f projector that was set by agreement with VASP."], "caution": "The crystal's structure or ground state is in some doubt; see the notes after the results.", "values": {"plasma_frequency_eV": 3.81, "rms_fermi_velocity_1e5_m_per_s": 3.79, "resistivity_times_mean_free_path_1e-16_ohm_m2": 14.1, "lowest_plasma_frequency_eV": 3.5, "highest_plasma_frequency_eV": 4.0, "resistivity_times_mean_free_path_along_best_axis_1e-16_ohm_m2": 13.0, "resistivity_times_mean_free_path_along_worst_axis_1e-16_ohm_m2": 15.3}, "structure": {"cell": {"a": 4.572, "b": 7.437, "c": 7.453}, "sites": [["Nd", "4e", 0, 0.25, 0.0383], ["Zn", "8h", 0, 0.0561, 0.665]], "relaxed_in": "r²SCAN", "starting_structure": "a measured one from the Crystallography Open Database"}, "ground_state": {"method": "r²SCAN", "program": "our DFT code", "energy_above_hull_meV_per_atom": 0, "magnetic_order_without_4f_moments": "none"}, "notes_on_the_results": {"notes": ["The plasma frequency is 4.00 eV along a, 3.93 along c and 3.50 along b, with a root mean square of 3.81.", "The resistivity times λ is 13.0 × 10⁻¹⁶ Ω m² along c, 14.0 along a and 15.3 along b, with a harmonic mean of 14.1.", "The remaining notes are on the crystal's structure and ground state.", "Learned potentials relaxed some other structures of this formula and put them higher, and DFT didn't calculate them, so one may still be lower."]}, "run_times": {"this_property": ["Our DFT code, r²SCAN single point with band energies (6 atoms, 360 k-points, bands at 115 k-points): 9 s on 4 vCPUs (AMD EPYC).", "Our DFT code, r²SCAN single point with band energies, 6 runs (6 atoms, 360 k-points): from 6 s (bands at 317 k-points) to 15 s (bands at 712 k-points) on 16 vCPUs, summing to 58 s.", "BoltzTraP2, band interpolation and Boltzmann transport, 4 runs (6 atoms, 5 bands): from 5 s (317 irreducible k-points) to 21 s (1,879 irreducible k-points) on 4 vCPUs (Intel Xeon), summing to 38 s.", "Together these used 19 vCPU-minutes."]}}